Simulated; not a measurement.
{"formula": "TiNb3Ga2N2", "space_group": "P3m1", "property": "optical response and colour of a metal", "method": {"name": "r²SCAN", "program": "dft", "known_error": "In our tests on 21 metals, its reflectance near 633 nm missed the measured one by 4 percentage points in the median, but by 19 to 28 in copper, TiN and AuAl₂, and in an earlier test by 38 in VN."}, "notes": ["The spectrum is that of independent particles, without local fields or spin–orbit coupling. The free electrons' damping isn't calculated, but taken as 0.1 eV. The transitions between bands are smeared by 0.1 eV, and their lifetimes, which would smooth peaks and dips, are left out.", "A reflectance is a flat surface's at normal incidence, and the colour is that of its mirror reflection in daylight. They and ε are means over polarisations. The film is free-standing and has that mean ε, and the sunlight is AM1.5G. The sphere is far smaller than the wavelength, and a value for a range is a mean over photon energy.", "The lowest plasmon is taken as the first energy at which ε₁ rises through zero with an ε₂ under 2, or under 5 if that zero is sharp. The strongest peak of energy loss can lie far higher. Over 8 eV ε₁ often grazes zero, so the plasmon can be many eV wide, and another zero could have counted. Its energy hasn't been tested against measurement."], "values": {"unscreened_plasma_energy_of_free_electrons_eV": 3.33, "least_unscreened_plasma_energy_over_polarisations_eV": 1.43, "polarisation_of_plasmon_and_onset": "across c", "lowest_plasmon_eV": 16.64, "interband_onset_eV": null, "reflectance_percent": {"450 nm": 59, "550 nm": 54, "633 nm": 54, "650 nm": 54}, "permittivity_at_633_nm": {"ε1": 8.9, "ε2": 27}, "interband_ε2": {"0.5 eV": 35, "0.75 eV": 33, "1 eV": 36, "1.25 eV": 27, "1.5 eV": 22, "2 eV": 27, "3 eV": 16, "5 eV": 9.9}, "colour_CIELAB": {"L*": 79, "a*": 1, "b*": -4, "C*": 4}, "sunlight_absorbed_by_an_opaque_piece_percent": 45, "daylight_through_a_10_nm_film_percent": 17, "width_of_hyperbolic_range_eV": 0.0, "absorption_of_a_small_sphere_in_water_um2_per_um3": {"400 to 700 nm": 11, "700 to 1350 nm": 4.4}, "mean_interband_ε2_from_800_to_2500_nm": 31}, "structure": {"cell": {"a": 3.001, "c": 13.968}, "sites": [["Ti", "1a", 0, 0, 0], ["Nb", "1a", 0, 0, 0.3128], ["Nb", "1b", "1/3", "2/3", 0.5074], ["Nb", "1b", "1/3", "2/3", 0.8248], ["Ga", "1a", 0, 0, 0.6656], ["Ga", "1b", "1/3", "2/3", 0.1541], ["N", "1c", "2/3", "1/3", 0.4103], ["N", "1c", "2/3", "1/3", 0.9207]], "relaxed_in": "r²SCAN", "starting_structure": "a calculated one from the Open Quantum Materials Database"}, "ground_state": {"method": "r²SCAN", "program": "dft", "energy_above_hull_meV_per_atom": 100, "magnetic_order": "none"}, "notes_on_the_results": {"notes": ["The free electrons' plasma energy is 3.33 eV (3.9 across c and 1.4 along c). The plasmon is given for light polarised across c, where the crystal conducts best. That polarisation's ε₁ first rises through zero at 0.66 eV, but with an ε₂ of 34 that is too damped to count as a plasmon. The lowest zero that is sharp, or has little loss, is the plasmon at 16.64 eV.", "Up to 8 eV, the mean ε₂ of the transitions between bands has a local peak of 12 at 5.7 eV. For light polarised across c, the ε₂ of the transitions between bands is already over 1 at 0.3 eV, the lowest energy that is looked at, so no onset is given. A clear window, in which it stays under 1 just above the plasmon, is looked for only where the plasmon lies under 5 eV.", "At 633 nm, by axis, ε is 8.0 + 32i across c and 11 + 18i along c. Depending on the polarisation, it reflects 58% across c and 47% along c, a contrast of 11 points.", "The absorption of a small sphere of it in water has no strong, clear peak between 0.5 and 5 eV, but rises to 38 μm² per μm³ by 5 eV. The sphere's plasmon needs ε₁ near −3.5 and a small ε₂.", "From 2.46 eV to 4.11 eV, ε₁ is negative for one polarisation and positive for another, and that is the widest of several such stretches. But to count as hyperbolic it has to be larger in size than ε₂ in both, and no such range is 0.05 eV wide. Within that stretch it comes nearest at 2.65 eV, where ε is −7.3 + 26i across c and 6.0 + 22i along c."]}, "run_times": {"this_property": ["r²SCAN single point with independent-particle optics (8 atoms, 784 k-points, 100 bands, k·p interpolation between the k-points): 1.8 min on 4 vCPUs (Intel Xeon)."]}}